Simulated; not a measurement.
{"material": "P-3m1 TiTe₂(0001) on R-3m As(0001)", "family": "joints between two conductors", "design": {"substrate": "As", "film": "TiTe2", "fit": 1}, "method": "One abrupt interface between two stoichiometric slabs in vacuum, at 0 K, with the film strained to the substrate. Indices are on the axes of each space group's standard setting. Each crystal was relaxed beforehand in r²SCAN+rVV10 in VASP. The learned potential PET-MAD ranked its faces and endings, and with D3 chose the arrangement, and but for magnetic metals and some other magnets set the film's thinning and inner displacements and each slab's far face, which DFT holds as they are. r²SCAN+rVV10 in our DFT code (PAW, 480 eV, dipole correction) relaxed up to 6 Å on each side of the interface, and the same atoms of each slab alone, for up to three pairs of endings. The values are those of the pair with the highest work of separation less the cost of its two cuts, which is the potential's less what the bare slabs gain in DFT.", "check_against_measurements": {"summary": "The works were compared with published values for 30 pairs. The 6 pairs of solid elements, whose values rest on estimated surface energies, were 0.27 J/m² off (root mean square), but the 24 of a metal on a carbide, nitride or boride, mostly measured as liquid drops and then raised by 28% (the median by which the solid metals' calculated surface energies exceed their liquids' measured surface tensions), were 1.3 J/m² too high on average, and their differences hardly beat predicting none (1.15 against 1.26 J/m²). The work functions of 41 faces, nearly all of elements, were 0.31 eV off, and 0.11 eV too low on average. Works between other compounds, and the distance, are unchecked. About a fifth of the library was added after this comparison: most of its magnets, ordered alloys and semimetals, every crystal of over 24 atoms, and those with Pr, Nd or a noble gas.", "properties": {"work of separation": {"bar": "missed, with an error in a change of 1.18 J/m², against a bar of 0.45 and 1.44 for predicting no change", "least_change_taken_as_resolved": "1.45 J/m²"}, "contact potential": {"bar": "missed, with an error in a change of 0.41 eV, against a bar of 0.30 and 0.82 for predicting no change", "least_change_taken_as_resolved": "0.45 eV"}}}, "warnings": ["Nothing tests how far the two crystals would react in time, or whether this interface could be grown. Other faces, endings or oxygen contents can give very different values."], "caution": "Some of these results are doubtful; see the notes after them.", "substrate": {"formula": "As", "space_group": "R-3m", "lattice_lengths_A": [3.765, 3.765, 10.711], "face": "(0001)", "cells_in_the_ending": 1, "outer_planes_before_relaxing": "As, As at 1.3 Å", "bare_work_function_eV": 4.43}, "film": {"formula": "TiTe2", "space_group": "P-3m1", "lattice_lengths_A": [3.782, 3.782, 6.66], "face": "(0001)", "cells_in_the_ending": 1, "outer_planes_before_relaxing": "Te, Ti at 1.7 Å", "on_the_relaxed_bare_face": "each element's outermost atom lies at a depth of 0.0 Å for Te and 1.7 Å for Ti", "note": "The lattice lengths are the unstrained crystal's, and the bare levels the strained film's.", "bare_work_function_eV": 5.01}, "fit": "1 cell of TiTe₂(0001) on 1 of As(0001), with [2-1-10] along [1-210], in 12.3 Å² and 14 atoms; the film is strained by −0.4% and −0.4% in the plane and +0.7% along its normal", "values": {"work_of_separation_J_per_m2": 0.46, "shortest_distance_across_A": 3.55, "contact_potential_eV": 0.58}, "standard_errors": {}, "definitions": {"work_of_separation_J_per_m2": "The energy to part the interface into two relaxed slabs, with the film still strained.", "shortest_distance_across_A": "The shortest distance between an atom of the substrate and one of the film.", "contact_potential_eV": "The film's work function less the substrate's, on the bare faces that join."}, "search": ["the learned potential PET-MAD, with D3's dispersion, relaxed 32 placings, and has a work of separation of 0.48 J/m² for this one", "As ends, before relaxing and in one cell of its face, in As, As at 1.3 Å", "TiTe₂ ends, before relaxing and in one cell of its face, in Te, Ti at 1.7 Å"], "other_endings": [], "bonding": "shortest distance across 3.55 Å (Te–As, the film's atom first); contacts within 1.17 times their covalent radii and 0.7 Å of both atoms' shortest: none", "structure": {"cell_A": [[3.765, 0.0, 0.0], [-1.883, 3.261, 0.0], [0.0, 0.0, 38.4]], "symbols": "As As As As As As As As Te Ti Te Te Ti Te", "substrate_atoms": 8, "positions_from_the_learned_potential_A": [[0.0, 0.0, 6.75], [1.89, 1.09, 8.05], [0.0, 2.17, 10.34], [3.77, 0.0, 11.62], [1.88, 1.09, 13.92], [-0.0, 2.17, 15.2], [1.88, 3.26, 17.58], [1.88, 1.08, 18.87], [1.88, 1.08, 31.65], [1.88, 3.24, 29.93], [0.0, 2.17, 28.22], [1.88, 1.08, 25.05], [1.88, 3.25, 23.34], [-0.01, 2.16, 21.63]], "relaxed_positions_A": [[0.0, 0.0, 6.75], [1.89, 1.09, 8.05], [0.0, 2.17, 10.34], [3.77, 0.0, 11.62], [1.88, 1.09, 13.92], [-0.0, 2.17, 15.19], [1.87, 3.26, 17.53], [1.87, 1.09, 18.82], [1.89, 1.07, 31.69], [1.89, 3.24, 29.97], [0.01, 2.16, 28.26], [1.88, 1.08, 25.03], [1.87, 3.26, 23.33], [-0.01, 2.17, 21.63]], "largest_force_eV_per_A": 0.017}, "notes_on_the_results": {"warnings": ["As has few states at its Fermi level, which its faces, strain or doping can therefore move, and it's calculated without spin–orbit coupling."]}, "run_times": ["structure search with the learned potential PET-MAD and D3 (14 atoms): 82 s on 16 vCPUs (AMD EPYC).", "r²SCAN+rVV10 relaxation of a slab in our DFT code, 3 runs (6 to 14 atoms): 11 to 47 s each on 16 vCPUs (AMD EPYC).", "r²SCAN+rVV10 single point of a slab in our DFT code, 3 runs (6 to 14 atoms): 15 to 44 s each on 16 vCPUs (AMD EPYC)."]}